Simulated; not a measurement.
{"formula": "Y4MgIn2", "space_group": "R-3m", "property": "magnetic ground state among collinear orders", "method": {"name": "r²SCAN", "program": "dft", "known_error": "On metals with no moment on V to Ni or in an f shell in our tests, it told rightly whether a magnet has a net moment or is an antiferromagnet in 4 of 7, gave moments to 7 of 18 that have no magnetic order, and made weak magnets' moments several times too large. Its competing phases and elements may have used any of our builds. Put on one zero, their energies agreed within 0.13 meV per atom in nine of ten, but about one magnetic run in fifty ended in another state."}, "notes": ["The moments are spins alone, and a site's is that within a sphere whose radius is about 0.4 of its atom's shortest bond.", "A label such as Y1 counts that element's sites, in the structure's order."], "caution": "Some of these results are doubtful; see the notes after them.", "structure": {"cell": {"a": 5.258, "c": 25.355}, "sites": [["Y", "6c", 0, 0, 0.1304], ["Y", "6c", 0, 0, 0.3835], ["Mg", "3a", 0, 0, 0], ["In", "6c", 0, 0, 0.2546]], "relaxed_in": "r²SCAN", "starting_structure": "a calculated one from the Alexandria database"}, "values": {"magnetic_order": "antiferromagnetic", "kind_of_order_is_decided_in_this_method": false, "net_moment_μB_per_formula_unit": 0.0, "site_moments_μB": {"Y1": [0.24, -0.24], "Y2": [0.07, -0.07]}, "list_of_orders": [{"order": "the ground state's order (spins opposed in none of the Y1–Y1 pairs at 3.55 Å and all at 6.61 Å)", "energy_meV_per_magnetic_atom": -2.1}, {"order": "parallel spins", "energy_meV_per_magnetic_atom": 0}, {"order": "parallel spins (0.2 μB on only half of the Y)", "energy_meV_per_magnetic_atom": 3.8}, {"order": "spins opposed in 1/3 of the Y1–Y1 pairs at 3.55 Å and none at 6.61 Å", "energy_meV_per_magnetic_atom": 6.4}]}, "ground_state": {"method": "r²SCAN", "program": "dft", "energy_above_hull_meV_per_atom": 93}, "notes_on_the_results": {"notes": ["By their coarse meshes of k-points, the list's energies can be several meV off.", "The magnetic order is undecided, since the lowest states are too close to rank with confidence. One of them has a net moment of 1.1 μB per formula unit, and the values are for another. Spins are parallel out to 6.34 Å, and opposed in all of the Y1–Y1 pairs at 6.61 Å and in none at 8.24 Å. The spins form (001) layers 1.8 to 6.6 Å apart, two up and two down. DFT often gives a metal weak moments that the real one lacks, so this one's may not be real.", "This is the lowest state found from nine collinear starts. The list's distances and energies, per magnetic atom, are from rougher runs with fewer k-points, on the structure relaxed from parallel spins. With the full k-points, and relaxed only where that promised a gain, this state lies 1.8 meV per magnetic atom below parallel spins. Relaxing this order promised next to no gain, so its structure is the one to which the parallel start relaxed. The list leaves out the state without moments, which lies at +13.2. The atoms that count as magnetic here are half of the Y."]}}